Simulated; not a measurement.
{"formula": "Y2Pd3PtSi4", "space_group": "P-4m2", "property": "orbital make-up of the electronic states", "method": {"name": "r²SCAN, with Löwdin's projections of the states", "program": "our DFT code", "known_error": "In our tests on 61 crystals, our DFT code and VASP agreed within 0.05 eV on a centre and 1 point on a share nine times in ten, but another choice of orbitals often changes a share by 10 to 60% of itself, and typically moves a centre by 0.1 eV, or by 0.3 for an early metal's d and 0.7 for a metal's p."}, "notes": ["Our DFT code projects the states on free atoms' orbitals, made orthogonal by Löwdin's method, and our own script averages over energy, so counts and shares are approximate.", "A shell's centre is the mean energy of the middle 80% of its filled states, over all its element's atoms, and its marks are the means around their 10% and 90% points. Its count includes its share of the bonds, so a formally empty shell has one too.", "Energies are from the Fermi level, and states are counted down to −12 eV, or −17 for Y 4d and Si 3p. A shell may have gaps between its marks, so its centre is a mean and needn't be a level. Weight in a distant band can pull a mark far out, and the centre too.", "Densities of states are of both spins, and are converged to about 5%, except beside narrow peaks and in dips. Those at the Fermi level are averaged over about 0.1 eV, so beside a steep edge they take in its tail.", "The rest of the states lies in shells that aren't named, such as most elements' outer s, or in no orbital, as between the atoms. Most metals' empty p shells aren't projected on, so their neighbours' counts and shares take in part of that weight.", "The d shell of Y is wide enough to take in part of the neighbours' states, so its weight in the filled states and at the Fermi level can be too high.", "These states are calculated without spin–orbit coupling, which would split Pt 5d."], "structure": {"cell": {"a": 4.142, "c": 9.95}, "sites": [["Y", "2g", 0, 0.5, 0.2526], ["Pd", "1a", 0, 0, 0], ["Pd", "2g", 0, 0.5, 0.6259], ["Pt", "1b", 0.5, 0.5, 0], ["Si", "1c", 0.5, 0.5, 0.5], ["Si", "1d", 0, 0, 0.5], ["Si", "2g", 0, 0.5, 0.8667]], "relaxed_in": "r²SCAN", "starting_structure": "a calculated one from the Alexandria database"}, "values": {"filled_shells": {"Y 4d": {"electrons_per_atom": 2.1, "centre_eV": -2.69, "lower_mark_eV": -7.8, "upper_mark_eV": -0.3}, "Pd 4d": {"electrons_per_atom": 9.2, "centre_eV": -4.47, "lower_mark_eV": -6.3, "upper_mark_eV": -2.4}, "Pt 5d": {"electrons_per_atom": 9.0, "centre_eV": -4.28, "lower_mark_eV": -6.3, "upper_mark_eV": -2.1}, "Si 3p": {"electrons_per_atom": 2.9, "centre_eV": -3.88, "lower_mark_eV": -6.9, "upper_mark_eV": -0.8}}, "states_at_the_fermi_level_per_eV_per_atom": 0.42, "mean_states_per_eV_per_atom_in_ranges_from_the_fermi_level": {"−1.5 to 0 eV": 0.46, "−0.3 to 0 eV": 0.43, "0 to 0.3 eV": 0.4, "0 to 1.5 eV": 0.35}, "shares_at_the_fermi_level_percent": {"Si 3p": 32, "Y 4d": 30, "Pd 4d": 15, "Pt 5d": 12, "the rest": 10}, "states_at_the_fermi_level_per_eV_per_atom_of_its_element": {"Y 4d": 0.64, "Pd 4d": 0.22, "Pt 5d": 0.49, "Si 3p": 0.34}}, "ground_state": {"method": "r²SCAN", "program": "our DFT code", "energy_above_hull_meV_per_atom": 61, "magnetic_order": "none"}, "notes_on_the_results": {"notes": ["Within 1.5 eV of the Fermi level the density of states, per eV and atom and averaged over about 0.1 eV, is highest (0.52) at −1.10 eV. Within 1.5 eV of the Fermi level it is lowest (0.26) at the upper end of that range."]}, "run_times": {"this_property": ["Our DFT code, r²SCAN single point with density of states (10 atoms, 324 k-points, 1,792-point k-mesh for the density of states): 24 s on 16 vCPUs (AMD EPYC)."]}}